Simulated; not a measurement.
{"formula": "IrSb", "space_group": "P6_3/mmc", "property": "relaxed structure and formation energy", "method": {"name": "r²SCAN", "program": "our DFT code", "known_error": "On compounds other than oxides and halides in our tests, it missed measured formation enthalpies by 0.06 eV per atom and volumes by 1.6% on average."}, "notes": ["A learned potential took the relaxation's first steps, and DFT finished it. No distortion of lower symmetry was looked for, except any that an order of spins or orbitals brings, so the crystal may be unstable against one.", "The values with spin–orbit coupling rest on a further run, with no atom moved. All the others leave it out. In our tests on six compounds, our DFT code and VASP differed by 0.01 eV per atom on average in the coupling's effect on the formation energy.", "The hull is built from a list of measured and predicted phases of these elements, in the same method. Most of those were relaxed by a learned potential and then loosely by DFT, which in a few left the potential's cell as it was.", "In our tests the cohesive energies of 22 transition metals missed by 0.4 eV per atom on average, and a compound carries its elements' errors in proportion.", "The states at the Fermi level are averaged over about 0.1 eV.", "The formation energy is relative to fcc Ir and rhombohedral Sb.", "Our list of phases has no other structure of this formula, so none was compared."], "values": {"formation_energy_eV_per_atom": -0.231, "energy_above_hull_meV_per_atom": 95, "cohesive_energy_eV_per_atom": 5.07, "band_gap_eV": 0.0, "states_at_fermi_level_per_eV_per_atom": 0.45, "unenhanced_sommerfeld_coefficient_mJ_per_K2_per_mol_of_atoms": 1.06, "density_g_per_cm3": 13.34, "volume_Å3_per_atom": 19.54, "magnetic_order": "none", "formation_energy_with_spin_orbit_eV_per_atom": -0.2, "band_gap_with_spin_orbit_eV": 0.0, "states_at_fermi_level_with_spin_orbit_per_eV_per_atom": 0.47, "dimensions_of_bonding": 3, "is_polar": false, "nearest_neighbours_Å": {"Ir–Sb": 2.71}, "neighbours": {"Ir": "6 Sb at 2.71 Å and 2 Ir at 2.78 Å", "Sb": "6 Ir at 2.71 Å"}, "shortest_distances_of_other_pairs_Å": {"Sb–Sb": 3.63}, "lowest_mixture_of_other_formulas": [{"formula": "IrSb2", "space_group": "P2_1/c", "share_of_atoms": 0.75, "formation_energy_eV_per_atom": -0.434, "structure_is_from": "the Materials Project"}, {"formula": "Ir", "share_of_atoms": 0.25}], "energy_above_that_mixture_meV_per_atom": 95}, "structure": {"cell": {"a": 4.029, "c": 5.561}, "sites": [["Ir", "2a", 0, 0, 0], ["Sb", "2c", "1/3", "2/3", 0.25]], "relaxed_in": "r²SCAN", "before_relaxation": {"source": "a calculated one from the Materials Project", "space_group": "P6_3/mmc", "cell": {"a": 4.063, "c": 5.6}, "sites": [["Ir", "2a", 0, 0, 0], ["Sb", "2c", "1/3", "2/3", 0.25]]}}, "notes_on_the_results": {"notes": ["The relaxed crystal is itself among the listed phases, one from the Materials Project, and the Materials Project or the COD lists a sample in its space group.", "No lower state came from starting with parallel spins."]}, "run_times": {"relaxation_and_ground_state": ["Our DFT code, r²SCAN single point, 4 runs (4 atoms): from 2 s (567 k-points, light settings) to 12 s (144 k-points, spin-polarised) on 4 vCPUs, summing to 30 s.", "Our DFT code, r²SCAN relaxation (4 atoms, 567 k-points, 5 steps): 26 s on 4 vCPUs (Intel Xeon).", "Our DFT code, r²SCAN relaxation (4 atoms, 3,468 k-points, 4 steps): 11 s on 16 vCPUs (AMD EPYC).", "Our DFT code, r²SCAN single point with band energies (4 atoms, 700 k-points, bands at 218 k-points): 16 s on 4 vCPUs (Intel Xeon).", "Our DFT code, r²SCAN single point with density of states (4 atoms, 2,156 k-points): 17 s on 4 vCPUs (Intel Xeon 6975P-C).", "Our DFT code, r²SCAN+SOC single point with density of states (4 atoms, 2,156 k-points): 21 s on 16 vCPUs (AMD EPYC).", "Together these used 14 vCPU-minutes."]}}